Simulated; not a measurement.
{"formula": "Ra2PtPuO6", "space_group": "Fm-3m", "property": "magnetic ground state among collinear orders", "method": {"name": "r²SCAN", "program": "dft", "known_error": "On compounds of Ce, Yb and the actinides in our tests, it told rightly whether a magnet has a net moment or is an antiferromagnet in 29 of 41, and gave moments to 30 of 43 that have no magnetic order."}, "notes": ["The moments are spins alone, and a site's is that within a sphere whose radius is about 0.4 of its atom's shortest bond.", "The values with spin–orbit coupling rest on a further run, with no atom moved and the spins started along c. All the others leave it out. A small change in an actinide's spin doesn't show that the coupling matters little.", "Nearly all the compounds of Ra from which the hull is built are copies of like elements' compounds, so a missing competing phase is likelier than usual.", "A partly filled 5f shell has several states in r²SCAN, and a calculation can end in one that is up to 0.1 eV per atom above the lowest, with another gap and another ranking of the magnetic orders.", "The moments on plutonium are the spins alone, without the orbital moment, which opposes the spin and is usually as large or larger. The real moments on plutonium, and their order, may be quite different, or they may vanish.", "r²SCAN puts the filled 5f levels of plutonium too high and the empty ones too low, so the real gap may be much wider than r²SCAN's, as it was by 1.5 to 2 eV in our tests of three dioxides."], "caution": "Some of these results are doubtful; see the notes after them.", "structure": {"cell": {"a": 8.499}, "sites": [["Ra", "8c", 0.25, 0.25, 0.25], ["Pt", "4a", 0, 0, 0], ["Pu", "4b", 0.5, 0.5, 0.5], ["O", "24e", 0.24, 0, 0]], "relaxed_in": "r²SCAN", "starting_structure": "a guess, made by putting other elements into another crystal's structure, with its cell estimated from like compounds, by learned potentials and a fit to DFT's volumes"}, "values": {"magnetic_order": "antiferromagnetic", "kind_of_order_is_decided_in_this_method": false, "net_moment_μB_per_formula_unit": 0.0, "site_moments_μB": {"Pu": [3.47, -3.47]}, "with_spin_orbit": {"sizes_of_spin_moments_μB": {"Pu": 3.28}}, "without_it_on_the_same_k_points": {"sizes_of_spin_moments_μB": {"Pu": 3.47}}, "list_of_orders_from_another_structure_or_filling": [{"order": "the ground state's order (spins opposed in half of the Pu–Pu pairs at 6.00 Å)", "energy_meV_per_magnetic_atom": -459}, {"order": "parallel spins", "energy_meV_per_magnetic_atom": 0}, {"order": "spins opposed in 2/3 of the Pu–Pu pairs at 6.00 Å", "energy_meV_per_magnetic_atom": 1.2}]}, "ground_state": {"method": "r²SCAN", "program": "dft", "energy_above_hull_meV_per_atom": 0}, "notes_on_the_results": {"notes": ["By their coarse meshes of k-points, the list's energies can be several meV off.", "The runs in the list of orders had another structure, spin state or filling of the orbitals than the ground state, so their energies don't measure the coupling of its spins.", "Spins are opposed in half of the Pu–Pu pairs at 6.01 Å and in all at 8.50 Å. The spins form alternating (111) layers, 4.9 Å apart.", "This is the lowest state found from three collinear starts. The list's distances and energies, per Pu, are from rougher runs with fewer k-points, on the structure relaxed from parallel spins. With the two compared states relaxed and with the full k-points, this state lies 261 meV per Pu below parallel spins.", "In its magnetic order, a distortion shifts atoms by up to 0.02 Å, which is averaged out in the structure that is given.", "Its orders lie further apart than couplings of spins could put them, mostly by their fillings of the 5f orbitals, so the order is in doubt."]}}